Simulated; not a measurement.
{"subject": "A step of wet etching: the Si–C bond of Si(OH)₂F–CH₃, attacked in water by H₂O₂, as an oxidant, with 3 further water molecules", "context": "The cluster is a free molecule that stands for one site of a low-k organosilicate, with no lattice to hold it. The etchant is met in peroxide baths. Clusters and etchants are crossed systematically, so this needn't be a workable etch, and one step's rate isn't a film's etch rate.", "cluster_smiles": "O[Si:1](O)(F)[CH3:2]", "etchant_smiles": "[OH:3][OH:4]", "numbered_atoms": "1 is the centre, 2 leaves it, and 3 or an atom like it attacks, and parts from 4. Protons on N, O, S and halogens are free to move, so the names are of the starting forms.", "total_charge": 0, "method": {"search": "A learned potential (OrbMol-v2), with a correction for the solvent that we fitted to DFT, searched at random for the complexes, intermediates and saddles, with protons passing directly or by way of the other molecules. It kept only paths on which the named etchant breaks the named bond, though a water may bind the centre too, and which leave the cluster's other bonds whole. So an attack by another of the molecules, on another bond or on a capping group may be faster. Most of that search ran on a quicker network that we taught to copy the potential, which then refined the lowest. All structures are closed shells, so no path by way of radicals, or of the solid's own electrons and holes, was searched.", "structures_and_vibrations": "B3LYP-D4 in PySCF, in a C-PCM continuum of water with SMD's radii (but at least 2 Å for metals), then converged the lowest candidates, followed each saddle downhill to both its ends by relaxations in short steps, and gave the vibrations, by differences of its forces. Its basis is def2-SVP on H to F, and def2-TZVP on heavier atoms without the main groups' f functions, with diffuse functions on N, chalcogens and halogens. Every structure, vibration and energy here is from DFT or beyond. ", "energies": "Final energies are single points by PySCF, in the def2-TZVPD basis with density fitting, in SMD's continuum of water at 25 °C, with SMD18's radii for Br and I and at least 2 Å for each metal. Elements past Kr have def2's scalar-relativistic core potentials, and there is no other relativity, no spin–orbit coupling and no counterpoise correction. The second continuum is C-PCM, with 1.2 times the van der Waals radii (1.32 Å for H, and at least 2.4 Å for metals) and no surface tensions. The values in a vacuum are on the same structures. There most ions with two or more negative charges don't bind their last electrons, which only the basis holds in. CCSD(T) is a composite estimate of its basis limit in a vacuum, with ωB97M-V's solvation energy added: Hartree–Fock in quadruple zeta, MP2's correlation extrapolated from triple and quadruple zeta (both by PySCF), and Psi4's DLPNO-CCSD(T) less its local MP2 in triple zeta, with its normal cut-offs, but for a tight one on pairs and looser ones on triples. The bases are jun-cc-pV(n+d)Z for H, B to F and Al to Cl, cc-pwCVnZ for the d block, and aug-cc-pwCVnZ less its highest diffuse shell for the heavier p block, with core potentials from Cu on. The d block's outer cores and the heavier p block's d shells are correlated, and other cores are frozen. On 14 small reactions of ours, the local approximation was 0.014 eV (0.6% of their mean size) from canonical CCSD(T) on average, and at most 0.04 eV (3%), and bound every complex a little too weakly.", "charges_and_bond_orders": "Charges, Wiberg's bond orders (both in intrinsic atomic orbitals) and frontier levels are ωB97M-V's in SMD. Atoms are numbered by their lines in that point's own structure, and angles are in degrees.", "free_energies": "A free energy adds to each method's energy the zero-point and thermal terms of a rigid rotor and harmonic oscillator, with Grimme's free-rotor entropy for soft modes, at 1 mol/L. Each state is the lowest arrangement that was found for it, with no symmetry number or entropy of conformers, so values are for one bond. Changes of conformer and of hydrogen bonds, the moves of protons away from an intermediate's centre or within the reactants' and products' complexes, and a metal's uptake of water are all taken to be fast.", "barriers_and_rates": "The barrier is the largest rise in free energy along the path, from the separate reactants, their complex, or any intermediate that is reached before that rise's top. B3LYP-D4, with estimated thermal terms, judges which minima off the path are so reached. But where such a minimum seemed deep enough to raise the barrier, and its way in lay within about 30 kJ/mol of that top, ωB97M-V at 25 °C settles it for all methods. Every method's barrier is along the path that is lowest by ωB97M-V, which needn't be its own lowest. Rates are Eyring's, with no tunnelling or recrossing. The continuum is that of pure water at 25 °C at every temperature, which is a rough stand-in for a hot or concentrated bath, and its own entropy is counted in the energy. Bringing molecules together costs a gas's entropy here, so a barrier from the separate reactants probably grows too fast with temperature, by roughly 15 kJ/mol in 100 K, and these rates give no reliable activation energy."}, "known_errors": "These calculations missed their check against measurements, in every method. On 31 measured rates of molecules in water, ωB97M-V's barriers are 13 kJ/mol (17%) off on average, which is over a hundredfold in rate. It orders 49 of 53 clearly different pairs of molecules' rates rightly, but its differences are about as far off as the measured ones are large. Against 19 etch rates of Si, Ge and their compounds, each taken as one site's barrier, it's 27 kJ/mol (30%) off, and orders only 16 of 21 clear pairs rightly, so it doesn't predict selectivities. Its 22 activation energies are 30 kJ/mol (51%) too low on average. No molecule tested an oxidation, fluoride's attack on Si, or any bond of Si or Ge but Si–O, and nothing tested HfO₂, ZrO₂, a low-k film or any III–V compound but AlN. In our oxidations by peroxides, ωB97M-V is on average 14 kJ/mol (about 12% of the barrier) above CCSD(T) at 100 highest saddles whose O–O is over 1.7 Å, by up to 49, but on average level with it at 292 shorter ones. So a barrier with a long O–O is probably too high, and its choice between two mechanisms with unlike O–O lengths is unreliable. The products' complex is the lowest oxidised form that was found, which may lie further steps beyond the last saddle. In our own tests, three new searches in place of the one, with an earlier and less thorough way of following them up, moved 102 barriers by 4 kJ/mol (6%) on average, 13 of them by over 10, and by at most 26. Converging and vibrating the structures again in a triple-zeta basis on every atom moved 21 smaller cases' barriers by 1.2 kJ/mol (1.4%) on average, and by at most 4. The forces leave out the grid's response. Adding it, on a finer grid, moved 34 structures' free energies by 0.3 kJ/mol on average (0.4% of a typical barrier), and by at most 3.", "separate_reactants": {"about": "The zero of every level is the cluster alone at 1 mol/L, and the etchant together with its waters at 1 mol/L, each in the continuum.", "cluster": {"centre": "Si2", "centre's_charge": 1.91, "centre's_neighbours": [{"atoms": "Si2–C1", "group": "CH₃, which leaves", "length_ang": 1.829, "bond_order": 0.83, "charge": -0.95}, {"atoms": "Si2–O3", "group": "OH", "length_ang": 1.637, "bond_order": 0.77, "charge": -0.91, "hydrogen_bonds_accepted": 0, "angle_from_the_leaving_atom": 110}, {"atoms": "Si2–O4", "group": "OH", "length_ang": 1.637, "bond_order": 0.77, "charge": -0.91, "hydrogen_bonds_accepted": 0, "angle_from_the_leaving_atom": 110}, {"atoms": "Si2–F5", "group": "F", "length_ang": 1.627, "bond_order": 0.61, "charge": -0.6, "hydrogen_bonds_accepted": 0, "angle_from_the_leaving_atom": 110}], "highest_filled_eV": -11.756, "lowest_empty_eV": 0.713}, "etchant_with_its_waters": {"molecules": "H₂O₂ + 3 H₂O", "highest_filled_eV": -10.452}}, "mechanism": "oxidation in several steps", "lowest_path_found": [{"point": "the reactants' complex", "molecules": "SiCH₅O₂F + H₂O₂ + 3 H₂O", "free_energy_at_25_C_kJ_per_mol": {"ωB97M-V": 20.0, "PBE0-D3(BJ)": 15.4, "r²SCAN-D4": 12.2, "LC-ωPBE-D3(BJ)": 23.3, "CCSD(T)": 23.3, "ωB97M-V in C-PCM": 19.1}, "energy_without_thermal_terms_by_ωB97M-V_kJ_per_mol": -41.9, "centre": "Si2", "centre's_charge": 1.9, "centre's_neighbours": [{"atoms": "Si2–C5", "group": "CH₃, which leaves", "length_ang": 1.836, "bond_order": 0.81, "charge": -0.95}, {"atoms": "Si2–O1", "group": "OH", "length_ang": 1.636, "bond_order": 0.77, "charge": -0.91, "hydrogen_bonds_accepted": 1, "angle_from_the_leaving_atom": 109}, {"atoms": "Si2–O3", "group": "OH", "length_ang": 1.631, "bond_order": 0.78, "charge": -0.94, "hydrogen_bonds_accepted": 0, "angle_from_the_leaving_atom": 115}, {"atoms": "Si2–F4", "group": "F", "length_ang": 1.626, "bond_order": 0.61, "charge": -0.6, "hydrogen_bonds_accepted": 0, "angle_from_the_leaving_atom": 108}]}, {"point": "saddle 1", "what": "Between the two ends of its descents, Si2–O6 forms and H16 moves from O6 to O10.", "unstable_mode_per_cm": "486i", "that_mode_mostly_changes": ["O10–H16", "O6–H16"], "free_energy_at_25_C_kJ_per_mol": {"ωB97M-V": 62.8, "PBE0-D3(BJ)": 60.1, "r²SCAN-D4": 49.2, "LC-ωPBE-D3(BJ)": 63.1, "CCSD(T)": 70.5, "ωB97M-V in C-PCM": 61.8}, "energy_without_thermal_terms_by_ωB97M-V_kJ_per_mol": 12.0, "note": "By ωB97M-V, with the thermal terms, it lies under a neighbouring minimum, and so is no barrier from that side.", "centre": "Si2", "centre's_charge": 1.83, "centre's_neighbours": [{"atoms": "Si2–C5", "group": "CH₃, which leaves", "length_ang": 1.863, "bond_order": 0.78, "charge": -0.93}, {"atoms": "Si2–O1", "group": "OH", "length_ang": 1.679, "bond_order": 0.71, "charge": -0.9, "hydrogen_bonds_accepted": 0, "angle_from_the_leaving_atom": 123}, {"atoms": "Si2–O3", "group": "OH", "length_ang": 1.684, "bond_order": 0.69, "charge": -0.88, "hydrogen_bonds_accepted": 1, "angle_from_the_leaving_atom": 119}, {"atoms": "Si2–F4", "group": "F", "length_ang": 1.709, "bond_order": 0.51, "charge": -0.65, "hydrogen_bonds_accepted": 0, "angle_from_the_leaving_atom": 96}, {"atoms": "Si2–O6", "group": "OH(O)", "length_ang": 1.949, "bond_order": 0.36, "charge": -0.44, "hydrogen_bonds_accepted": 0, "angle_from_the_leaving_atom": 87}], "other_changing_bonds": [{"atoms": "O6–H16", "length_ang": 1.205, "bond_order": 0.42}, {"atoms": "O10–H16", "length_ang": 1.21, "bond_order": 0.42}], "other_imaginary_modes_counted_as_real_per_cm": ["41i"]}, {"point": "intermediate 1", "what": "an adduct", "molecules": "SiCH₆O₄F⁻ + H₃O⁺ + 2 H₂O", "free_energy_at_25_C_kJ_per_mol": {"ωB97M-V": 79.7, "PBE0-D3(BJ)": 75.7, "r²SCAN-D4": 63.9, "LC-ωPBE-D3(BJ)": 81.8, "CCSD(T)": 88.9, "ωB97M-V in C-PCM": 80.9}, "energy_without_thermal_terms_by_ωB97M-V_kJ_per_mol": 9.0, "centre": "Si2", "centre's_charge": 1.82, "centre's_neighbours": [{"atoms": "Si2–C5", "group": "CH₃, which leaves", "length_ang": 1.87, "bond_order": 0.76, "charge": -0.93}, {"atoms": "Si2–O1", "group": "OH", "length_ang": 1.688, "bond_order": 0.7, "charge": -0.9, "hydrogen_bonds_accepted": 0, "angle_from_the_leaving_atom": 125}, {"atoms": "Si2–O3", "group": "OH", "length_ang": 1.707, "bond_order": 0.64, "charge": -0.84, "hydrogen_bonds_accepted": 1, "angle_from_the_leaving_atom": 119}, {"atoms": "Si2–F4", "group": "F", "length_ang": 1.736, "bond_order": 0.48, "charge": -0.66, "hydrogen_bonds_accepted": 0, "angle_from_the_leaving_atom": 93}, {"atoms": "Si2–O6", "group": "O(O)", "length_ang": 1.832, "bond_order": 0.48, "charge": -0.54, "hydrogen_bonds_accepted": 1, "angle_from_the_leaving_atom": 89}]}, {"point": "saddle 2", "what": "Between the two ends of its descents, C5–O6 forms, Si2–C5 breaks and O6–O7 breaks.", "unstable_mode_per_cm": "545i", "that_mode_mostly_changes": ["O6–O7", "C5–O6"], "free_energy_at_25_C_kJ_per_mol": {"ωB97M-V": 158.8, "PBE0-D3(BJ)": 142.1, "r²SCAN-D4": 105.0, "LC-ωPBE-D3(BJ)": 182.9, "CCSD(T)": 158.8, "ωB97M-V in C-PCM": 157.3}, "energy_without_thermal_terms_by_ωB97M-V_kJ_per_mol": 101.7, "centre": "Si2", "centre's_charge": 1.87, "centre's_neighbours": [{"atoms": "Si2–C5", "group": "CH₃, which leaves", "length_ang": 1.978, "bond_order": 0.55, "charge": -0.8}, {"atoms": "Si2–O1", "group": "OH", "length_ang": 1.684, "bond_order": 0.68, "charge": -0.88, "hydrogen_bonds_accepted": 1, "angle_from_the_leaving_atom": 121}, {"atoms": "Si2–O3", "group": "OH", "length_ang": 1.657, "bond_order": 0.75, "charge": -0.93, "hydrogen_bonds_accepted": 0, "angle_from_the_leaving_atom": 123}, {"atoms": "Si2–F4", "group": "F", "length_ang": 1.689, "bond_order": 0.51, "charge": -0.64, "hydrogen_bonds_accepted": 0, "angle_from_the_leaving_atom": 89}, {"atoms": "Si2–O6", "group": "O(O)", "length_ang": 1.754, "bond_order": 0.55, "charge": -0.51, "hydrogen_bonds_accepted": 0, "angle_from_the_leaving_atom": 71}], "other_changing_bonds": [{"atoms": "C5–O6", "length_ang": 2.182, "bond_order": 0.28}, {"atoms": "O6–O7", "length_ang": 1.75, "bond_order": 0.61}]}, {"point": "the products' complex", "molecules": "SiCH₅O₃F + 4 H₂O", "free_energy_at_25_C_kJ_per_mol": {"ωB97M-V": -313.9, "PBE0-D3(BJ)": -315.0, "r²SCAN-D4": -319.0, "LC-ωPBE-D3(BJ)": -312.4, "CCSD(T)": -320.6, "ωB97M-V in C-PCM": -320.3}, "energy_without_thermal_terms_by_ωB97M-V_kJ_per_mol": -376.4, "centre": "Si2", "centre's_charge": 1.99, "centre's_neighbours": [{"atoms": "Si2–C5", "group": "CH₃(O), which leaves", "length_ang": 2.729, "bond_order": 0, "charge": -0.21}, {"atoms": "Si2–O1", "group": "OH", "length_ang": 1.615, "bond_order": 0.8, "charge": -0.94, "hydrogen_bonds_accepted": 0}, {"atoms": "Si2–O3", "group": "OH", "length_ang": 1.611, "bond_order": 0.81, "charge": -0.94, "hydrogen_bonds_accepted": 0}, {"atoms": "Si2–F4", "group": "F", "length_ang": 1.611, "bond_order": 0.62, "charge": -0.59, "hydrogen_bonds_accepted": 0}, {"atoms": "Si2–O6", "group": "O(C)", "length_ang": 1.638, "bond_order": 0.7, "charge": -0.75, "hydrogen_bonds_accepted": 1}]}], "barrier": {"at_25_C_kJ_per_mol": {"ωB97M-V": 158.8, "PBE0-D3(BJ)": 142.1, "r²SCAN-D4": 105.0, "LC-ωPBE-D3(BJ)": 182.9, "CCSD(T)": 158.8, "ωB97M-V in C-PCM": 157.3}, "range_over_the_methods_kJ_per_mol": 77.9, "that_range_as_percent_of_ωB97M-V's_barrier": 49, "by_ωB97M-V_it_runs": "from the separate reactants to saddle 2", "its_parts_by_ωB97M-V_kJ_per_mol": {"energy_in_a_vacuum": 66.6, "the_continuum": 35.2, "zero_point_energy": 4.9, "thermal_enthalpy": -2.2, "minus_T_times_entropy": 54.3}, "the_same_rise_by_the_structures'_B3LYP-D4_kJ_per_mol": 138.3}, "rates": [{"celsius": 25, "barrier_by_ωB97M-V_kJ_per_mol": 158.8, "log10_of_the_rate_per_second_with_1_mol_per_L_of_etchant": {"ωB97M-V": -15.0, "PBE0-D3(BJ)": -12.1, "r²SCAN-D4": -5.6, "LC-ωPBE-D3(BJ)": -19.2, "CCSD(T)": -15.0, "ωB97M-V in C-PCM": -14.8}, "log10_of_the_dilute_rate_constant_from_the_separate_reactants_by_ωB97M-V_L_per_mol_s": -15.0}, {"celsius": 80, "barrier_by_ωB97M-V_kJ_per_mol": 169.4, "log10_of_the_rate_per_second_with_1_mol_per_L_of_etchant": {"ωB97M-V": -12.2, "PBE0-D3(BJ)": -9.7, "r²SCAN-D4": -4.2, "LC-ωPBE-D3(BJ)": -15.8, "CCSD(T)": -12.2, "ωB97M-V in C-PCM": -12.0}}], "another_path": {"mechanism": "oxidation in several steps", "points": ["the reactants' complex", {"point": "saddle 3", "what": "Between the two ends of its descents, Si2–O6 forms, H16 moves from O6 to O10, H19 moves from O8 to O3 and H23 moves from O10 to O8.", "unstable_mode_per_cm": "613i", "that_mode_mostly_changes": ["O10–H23", "O8–H23"], "free_energy_at_25_C_kJ_per_mol": {"ωB97M-V": 80.2, "PBE0-D3(BJ)": 75.8, "r²SCAN-D4": 62.0, "LC-ωPBE-D3(BJ)": 79.5, "CCSD(T)": 90.2, "ωB97M-V in C-PCM": 85.1}, "energy_without_thermal_terms_by_ωB97M-V_kJ_per_mol": 27.6, "centre": "Si2", "centre's_charge": 1.82, "centre's_neighbours": [{"atoms": "Si2–C5", "group": "CH₃, which leaves", "length_ang": 1.872, "bond_order": 0.76, "charge": -0.93}, {"atoms": "Si2–O1", "group": "OH", "length_ang": 1.69, "bond_order": 0.69, "charge": -0.91, "hydrogen_bonds_accepted": 0, "angle_from_the_leaving_atom": 124}, {"atoms": "Si2–O3", "group": "OH", "length_ang": 1.692, "bond_order": 0.67, "charge": -0.87, "hydrogen_bonds_accepted": 1, "angle_from_the_leaving_atom": 119}, {"atoms": "Si2–F4", "group": "F", "length_ang": 1.734, "bond_order": 0.48, "charge": -0.66, "hydrogen_bonds_accepted": 0, "angle_from_the_leaving_atom": 93}, {"atoms": "Si2–O6", "group": "O(O)", "length_ang": 1.853, "bond_order": 0.45, "charge": -0.53, "hydrogen_bonds_accepted": 1, "angle_from_the_leaving_atom": 88}], "other_changing_bonds": [{"atoms": "O3–H19", "length_ang": 1.538, "bond_order": 0.18}, {"atoms": "O6–H16", "length_ang": 1.533, "bond_order": 0.18}, {"atoms": "O8–H19", "length_ang": 1.028, "bond_order": 0.65}, {"atoms": "O8–H23", "length_ang": 1.199, "bond_order": 0.43}, {"atoms": "O10–H16", "length_ang": 1.029, "bond_order": 0.65}, {"atoms": "O10–H23", "length_ang": 1.219, "bond_order": 0.41}]}, {"point": "intermediate 2", "what": "an adduct", "molecules": "SiCH₇O₄F + 3 H₂O", "free_energy_at_25_C_kJ_per_mol": {"ωB97M-V": 58.9, "PBE0-D3(BJ)": 61.0, "r²SCAN-D4": 52.5, "LC-ωPBE-D3(BJ)": 62.9, "CCSD(T)": 63.4, "ωB97M-V in C-PCM": 59.3}, "energy_without_thermal_terms_by_ωB97M-V_kJ_per_mol": 5.7, "centre": "Si2", "centre's_charge": 1.83, "centre's_neighbours": [{"atoms": "Si2–C5", "group": "CH₃, which leaves", "length_ang": 1.862, "bond_order": 0.79, "charge": -0.93}, {"atoms": "Si2–O1", "group": "OH", "length_ang": 1.677, "bond_order": 0.7, "charge": -0.88, "hydrogen_bonds_accepted": 1, "angle_from_the_leaving_atom": 124}, {"atoms": "Si2–O3", "group": "OH₂", "length_ang": 1.931, "bond_order": 0.38, "charge": -0.72, "hydrogen_bonds_accepted": 0, "angle_from_the_leaving_atom": 88}, {"atoms": "Si2–F4", "group": "F", "length_ang": 1.645, "bond_order": 0.59, "charge": -0.6, "hydrogen_bonds_accepted": 0, "angle_from_the_leaving_atom": 122}, {"atoms": "Si2–O6", "group": "O(O)", "length_ang": 1.769, "bond_order": 0.57, "charge": -0.57, "hydrogen_bonds_accepted": 0, "angle_from_the_leaving_atom": 91}], "imaginary_modes_counted_as_real_per_cm": ["26i"]}, {"point": "saddle 4", "what": "Between the two ends of its descents, C5–O6 forms, Si2–C5 breaks, O6–O7 breaks, H18 moves from O8 to O7 and H19 moves from O1 to O8.", "unstable_mode_per_cm": "548i", "that_mode_mostly_changes": ["O6–O7", "C5–O6"], "free_energy_at_25_C_kJ_per_mol": {"ωB97M-V": 161.2, "PBE0-D3(BJ)": 145.5, "r²SCAN-D4": 104.5, "LC-ωPBE-D3(BJ)": 187.1, "CCSD(T)": 160.3, "ωB97M-V in C-PCM": 163.2}, "energy_without_thermal_terms_by_ωB97M-V_kJ_per_mol": 96.2, "centre": "Si2", "centre's_charge": 1.86, "centre's_neighbours": [{"atoms": "Si2–C5", "group": "CH₃, which leaves", "length_ang": 1.977, "bond_order": 0.55, "charge": -0.8}, {"atoms": "Si2–O1", "group": "OH", "length_ang": 1.681, "bond_order": 0.68, "charge": -0.88, "hydrogen_bonds_accepted": 1, "angle_from_the_leaving_atom": 121}, {"atoms": "Si2–O3", "group": "OH", "length_ang": 1.657, "bond_order": 0.75, "charge": -0.92, "hydrogen_bonds_accepted": 0, "angle_from_the_leaving_atom": 124}, {"atoms": "Si2–F4", "group": "F", "length_ang": 1.684, "bond_order": 0.52, "charge": -0.64, "hydrogen_bonds_accepted": 0, "angle_from_the_leaving_atom": 90}, {"atoms": "Si2–O6", "group": "O(O)", "length_ang": 1.763, "bond_order": 0.53, "charge": -0.49, "hydrogen_bonds_accepted": 1, "angle_from_the_leaving_atom": 71}], "other_changing_bonds": [{"atoms": "C5–O6", "length_ang": 2.187, "bond_order": 0.28}, {"atoms": "O6–O7", "length_ang": 1.751, "bond_order": 0.62}, {"atoms": "O7–H18", "length_ang": 1.022, "bond_order": 0.67}, {"atoms": "O8–H18", "length_ang": 1.57, "bond_order": 0.17}]}, "the products' complex"], "barrier_at_25_C_kJ_per_mol": {"ωB97M-V": 161.2, "PBE0-D3(BJ)": 145.5, "r²SCAN-D4": 104.5, "LC-ωPBE-D3(BJ)": 187.1, "CCSD(T)": 160.3, "ωB97M-V in C-PCM": 163.2}}, "net_reaction": {"about": "That bond's reaction with the neutral reagent, between separate molecules in the continuum with no explicit water, each at 1 mol/L but for water, which is pure. The path's own products may differ from these, as by taking up water. Against eight measured equilibria, ωB97M-V's net reactions are 28 kJ/mol (109%) too favourable for the four in which HF replaces a borate's OH, and 6 (47%) off on average for the rest.", "smiles": "C[Si](O)(O)F + OO >> CO[Si](O)(O)F + O", "free_energy_at_25_C_kJ_per_mol": {"ωB97M-V": -320.6, "PBE0-D3(BJ)": -314.7, "r²SCAN-D4": -318.2, "LC-ωPBE-D3(BJ)": -319.3, "CCSD(T)": -331.5, "ωB97M-V in C-PCM": -322.8}, "energy_without_thermal_terms_by_ωB97M-V_kJ_per_mol": -339.1}, "other_saddles_or_held_points": {"about": "These are the structures' own B3LYP-D4 energies, with no thermal terms, above the reactants' complex. None is on the paths above.", "list": [{"between": ["the reactants' complex", "an adduct"], "is_a_saddle": true, "energy_kJ_per_mol": 49.1, "changing_bonds_ang": ["Si–O 2.52"]}, {"between": ["the reactants' complex", "the products' complex"], "is_a_saddle": true, "energy_kJ_per_mol": 135.6, "changing_bonds_ang": ["Si–C 1.97", "C–O 2.21", "O–O 1.73", "O–H 1.04", "O–H 1.50"]}]}, "starts_in_the_search": 7086, "series": ["Si–CH₃, with OH or F on the centre, in which what changes is the number of F groups on the centre", "Si(OH)₂F–CH₃ with each etchant"], "structures_ang": {"the separate cluster": ["C 1.199 0.832 0.061", "Si -0.300 -0.211 0.174", "O -0.021 -1.671 -0.510", "O -1.580 0.573 -0.477", "F -0.668 -0.489 1.735", "H 2.050 0.339 0.557", "H 1.465 1.008 -0.993", "H 1.029 1.806 0.545", "H -0.723 -2.337 -0.564", "H -2.451 0.149 -0.529"], "the reactants' complex": ["O 0.122 1.543 -0.064", "Si -1.287 1.295 0.731", "O -1.795 -0.251 0.623", "F -2.457 2.130 -0.029", "C -1.139 1.945 2.442", "O 2.027 -0.016 -2.435", "O 0.646 0.398 -2.459", "O -0.525 -1.980 -2.338", "O 2.179 -0.324 0.286", "O 0.123 -2.134 0.331", "H 0.254 1.170 -0.977", "H -1.124 -0.979 0.576", "H -2.092 1.833 2.982", "H -0.363 1.390 2.993", "H -0.864 3.011 2.435", "H 2.198 -0.154 -1.467", "H 0.151 -0.477 -2.473", "H -1.490 -1.933 -2.414", "H -0.349 -2.168 -1.386", "H 1.640 0.471 0.478", "H 2.984 -0.249 0.822", "H 0.964 -1.624 0.419", "H 0.197 -2.898 0.923"], "saddle 1": ["O -1.770 1.382 1.879", "Si -0.652 1.642 0.654", "O 0.954 1.277 1.007", "F -0.469 3.296 1.045", "C -1.143 1.923 -1.120", "O -0.935 -0.258 0.325", "O -0.862 -1.086 1.512", "O 2.616 -0.148 -0.634", "O 0.573 -4.028 -0.489", "O 0.420 -1.472 -1.263", "H -1.894 2.129 2.482", "H 1.454 2.037 1.343", "H -1.077 1.024 -1.749", "H -0.508 2.708 -1.561", "H -2.185 2.283 -1.155", "H -0.269 -0.870 -0.472", "H -1.373 -0.524 2.134", "H 2.951 0.443 -1.325", "H 2.077 0.427 -0.035", "H -0.097 -4.583 -0.919", "H 0.381 -4.105 0.460", "H 0.479 -2.429 -0.979", "H 1.329 -1.068 -1.138"], "intermediate 1": ["O 2.111 0.296 1.551", "Si 0.488 0.713 1.343", "O -0.616 -0.582 1.218", "F 0.251 0.746 3.062", "C -0.142 2.459 1.117", "O 0.807 0.636 -0.460", "O 1.622 -0.491 -0.890", "O 0.210 -2.704 -1.703", "O -1.279 0.773 -2.139", "O -1.821 -1.381 -0.862", "H 2.369 0.100 2.462", "H -1.011 -0.847 2.063", "H 0.599 3.166 1.528", "H -1.075 2.599 1.685", "H -0.322 2.733 0.068", "H -0.437 0.815 -1.606", "H 2.262 -0.552 -0.147", "H 0.432 -3.493 -1.184", "H 0.811 -1.990 -1.375", "H -1.005 0.649 -3.060", "H -1.743 -0.554 -1.465", "H -1.392 -1.063 0.026", "H -1.117 -2.027 -1.232"], "saddle 2": ["O -0.856 -1.813 0.834", "Si 0.202 -1.660 -0.466", "O 1.551 -0.744 -0.170", "F 1.009 -3.102 -0.114", "C -0.247 -2.382 -2.252", "O -0.776 -0.481 -1.320", "O -1.189 1.069 -0.622", "O 1.678 3.334 1.935", "O 1.225 2.015 -0.381", "O -2.124 0.371 1.701", "H 2.344 2.887 2.483", "H 1.490 0.223 -0.312", "H -0.826 -1.861 -3.019", "H 0.764 -2.583 -2.642", "H -0.763 -3.316 -1.980", "H -0.605 -2.492 1.478", "H -0.284 1.506 -0.503", "H -1.572 0.862 0.297", "H 0.878 3.342 2.485", "H 1.538 2.568 -1.113", "H 1.411 2.516 0.457", "H -3.089 0.275 1.686", "H -1.761 -0.538 1.539"], "the products' complex": ["O 0.134 -1.311 1.800", "Si 1.121 -1.470 0.532", "O 2.325 -0.405 0.430", "F 1.812 -2.915 0.707", "C -0.825 -2.302 -1.190", "O 0.314 -1.477 -0.893", "O -1.774 0.504 1.628", "O -0.544 2.305 -0.009", "O 1.888 2.075 1.211", "O 0.144 0.941 -2.240", "H -0.353 1.877 -0.886", "H 2.183 0.538 0.747", "H -1.135 -2.085 -2.221", "H -0.561 -3.367 -1.107", "H -1.656 -2.075 -0.505", "H -0.610 -0.638 1.753", "H -2.559 0.151 1.183", "H -1.413 1.193 1.014", "H -0.941 3.166 -0.206", "H 0.995 2.264 0.827", "H 1.772 2.134 2.172", "H -0.548 0.847 -2.912", "H 0.231 0.049 -1.834"], "saddle 3": ["O -1.912 0.147 1.816", "Si -1.010 0.459 0.421", "O 0.672 0.368 0.575", "F -1.000 2.157 0.776", "C -1.761 0.718 -1.275", "O -1.099 -1.367 0.116", "O -0.734 -2.172 1.273", "O 2.165 -1.004 -0.990", "O 2.158 2.588 1.208", "O 0.345 -2.404 -1.714", "H -2.028 0.914 2.394", "H 1.129 1.207 0.826", "H -1.786 -0.188 -1.897", "H -1.199 1.498 -1.814", "H -2.796 1.083 -1.164", "H -0.316 -2.051 -1.010", "H -1.234 -1.709 1.977", "H 2.484 -0.429 -1.706", "H 1.618 -0.414 -0.352", "H 1.648 3.317 1.596", "H 2.824 2.375 1.881", "H 0.502 -3.343 -1.516", "H 1.331 -1.750 -1.421"], "intermediate 2": ["O -0.381 -1.092 -0.640", "Si 0.304 0.370 -1.093", "O -0.405 1.099 0.548", "F -0.776 1.385 -1.808", "C 1.992 0.946 -0.559", "O 0.938 -0.192 -2.646", "O -0.085 -0.805 -3.480", "O 0.078 -2.297 1.803", "O -3.041 0.841 0.813", "O 0.590 0.172 2.809", "H -0.328 -1.773 -1.328", "H -1.398 1.017 0.650", "H 2.784 0.641 -1.256", "H 1.999 2.045 -0.480", "H 2.230 0.545 0.439", "H 0.004 0.783 1.413", "H -0.438 -0.046 -3.979", "H 0.833 -2.896 1.695", "H -0.083 -1.922 0.904", "H -3.528 1.576 0.408", "H -3.340 0.053 0.332", "H 1.542 0.337 2.888", "H 0.508 -0.786 2.568"], "saddle 4": ["O -0.784 -2.011 1.020", "Si 0.427 -1.336 0.070", "O 1.480 -0.335 0.869", "F 1.447 -2.667 0.221", "C 0.420 -1.579 -1.891", "O -0.621 -0.113 -0.646", "O -1.421 1.103 0.326", "O -2.266 -0.237 2.371", "O 0.827 2.411 0.619", "O 0.673 2.020 -2.063", "H -1.847 0.018 3.208", "H 1.302 0.626 0.858", "H -0.141 -0.973 -2.608", "H 1.497 -1.489 -2.108", "H 0.080 -2.625 -1.963", "H -0.527 -2.826 1.477", "H -0.639 1.692 0.566", "H -1.746 0.635 1.174", "H -1.764 -1.029 2.053", "H 0.966 3.267 1.052", "H 0.955 2.540 -0.352", "H 0.221 1.214 -1.735", "H 1.462 1.693 -2.520"]}, "run_times": ["search by a learned potential (OrbMol-v2) plus a model of solvation, 3 runs (11 to 23 atoms): 79 to 1,309 s each on 16 vCPUs (AMD EPYC, Intel Xeon).", "convergence of saddles, with the descents to their ends, by B3LYP-D4 in C-PCM water, in PySCF, 9 runs (23 atoms): 55 to 902 s each on 8 vCPUs (AMD EPYC, Intel Xeon).", "relaxation of the lowest candidates by B3LYP-D4 in C-PCM water, in PySCF, 5 runs (23 atoms): 35 to 371 s each on 8 vCPUs (AMD EPYC).", "vibrations by B3LYP-D4 in C-PCM water, in PySCF, 8 runs (23 atoms): 369 to 604 s each on 16 vCPUs (AMD EPYC, Intel Xeon).", "def2-TZVPD single points in PySCF, in four functionals in SMD water, and in ωB97M-V also in C-PCM and a vacuum, 16 runs (3 to 23 atoms): 18 to 840 s each on 4 vCPUs (AMD EPYC, Intel Xeon).", "search by a learned potential (OrbMol-v2) plus a model of solvation, 3 runs (3 to 10 atoms): 10 to 195 s each on 4 vCPUs (AMD EPYC).", "relaxation of the lowest candidates by B3LYP-D4 in C-PCM water, in PySCF, 5 runs (3 to 13 atoms): 17 to 130 s each on 4 vCPUs (AMD EPYC).", "vibrations by B3LYP-D4 in C-PCM water, in PySCF, 5 runs (3 to 13 atoms): 7 to 184 s each on 4 vCPUs (AMD EPYC, Intel Xeon)."]}